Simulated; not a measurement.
{"formula": "AgInTe2", "space_group": "I-42d", "property": "relaxed structure and ground state", "method": {"name": "SCAN", "program": "VASP 6.6.1", "in_general": "The crystal is relaxed with density functional theory in VASP, a plane-wave PAW code, using SCAN, a meta-GGA functional, with spin. DFT starts from a learned potential's guess (PET-MAD or PET-OMat) where that lies near the starting structure, and from the starting structure too where the guess goes far. A few collinear magnetic orders are tried wherever a moment survives, and the relaxation keeps the starting symmetry unless such an order lowers it. All this is at 0 K, for perfectly ordered crystals, without zero-point energy, spin–orbit coupling, a Hubbard U or long-range dispersion forces. VASP gives the energies, forces and stresses, and our own optimiser moves the atoms and the cell, with the stress corrected for the finite cutoff.", "caveats": ["Spin–orbit coupling, which is left out, may narrow or close this gap. In our tests on 257 tellurides, pooled over methods from PBE and r²SCAN to hybrids and G₀W₀, it took 0.2 eV off the gap in the median, and up to 0.6."]}, "structure": {"cell": {"a": 6.467, "c": 12.805}, "sites": [["Ag", "4a", 0, 0, 0], ["In", "4b", 0, 0, 0.5], ["Te", "8d", 0.2437, 0.25, 0.125]], "relaxed_in": "SCAN", "starting_structure": "a measured one from the Crystallography Open Database", "before_relaxation": {"space_group": "I-42d", "cell": {"a": 6.467, "c": 12.633}, "sites": [["Ag", "4a", 0, 0, 0], ["In", "4b", 0, 0, 0.5], ["Te", "8d", 0.2618, 0.25, 0.125]]}}, "values": {"volume_Å3_per_atom": 33.47, "density_g_per_cm3": 5.93, "formation_energy_eV_per_atom": -0.306, "band_gap_eV": 0.32, "least_direct_gap_eV": 0.32, "magnetic_order": "none"}, "measured": ["Measured at an unlisted temperature: a = 6.467 Å and c = 12.633 Å (Kasiviswanathan et al., Journal of Materials Science Letters, 1986; COD 1509412). The relaxed volume is 1.4% larger. In the measured cell, the relaxed fractional coordinates put every atom within 0.12 Å of its measured place."], "notes_on_the_results": {"notes": ["Relaxed AgInTe₂: space group I-42d, 8 atoms in the primitive cell, 33.47 Å³ per atom, 5.93 g/cm³", "Neighbours: Ag has 4 Te at 2.77 Å [AgTe₄ tetrahedron]. In has 4 Te at 2.81 Å [InTe₄ tetrahedron]. Te has 2 Ag at 2.77 Å and 2 In at 2.81 Å.", "Formation energy: −0.306 eV per atom, from fcc Ag (space group Fm-3m), tetragonal In (space group I4/mmm) and trigonal Te (space group P3_121).", "Magnetism: no moments survive from a start with parallel spins.", "Band gap (SCAN): 0.32 eV, direct, at Γ. Spin–orbit coupling, which is left out, may narrow or close this gap. In our tests on 257 tellurides, pooled over methods from PBE and r²SCAN to hybrids and G₀W₀, it took 0.2 eV off the gap in the median, and up to 0.6."]}, "run_times": {"this_calculation": ["VASP, SCAN single point, 3 runs (8 atoms): from 2.3 min (75 k-points) to 3.6 min (128 k-points) on 4 vCPUs (Intel Xeon), summing to 8.3 min.", "The learned potential PET-OMat, finite-difference Hessian to precondition DFT's relaxation (8 atoms): 9 s on 4 vCPUs (AMD EPYC).", "VASP, SCAN relaxation (8 atoms, 32 k-points, 3 steps): 3.0 min on 16 vCPUs (Intel Xeon).", "VASP, SCAN single point with band energies (8 atoms, 75 k-points, bands at 67 k-points): 5.3 min on 16 vCPUs (AMD EPYC).", "Together these used 2.8 vCPU-hours."]}}